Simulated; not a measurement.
{"formula": "SrMgMn(PO4)2", "space_group": "P-1", "property": "effective masses", "method": {"name": "r²SCAN+U without spin–orbit coupling or phonons, as the bare bands' conductivity masses, averaged over each edge's carriers at 300 K", "program": "The DFT code and BoltzTraP2 26.3.1"}, "notes": ["A carrier's mass is the harmonic mean over directions.", "The distance to the next band is the least at one k-point, among the states within 0.1 eV of the edge.", "The moments are held in their order, which a real crystal may have lost at 300 K. Another order, even of nearly the same energy, can halve or double a heavy mass.", "Values are capped at 50 mₑ. A heavier mass is only rough, and the interpolation's noise can make it far too light.", "These masses can depend strongly on the U, and with the same U two codes differed by a quarter in one of our tests. Real carriers in such a crystal may hop as small polarons, which are left out.", "The remaining notes are on the crystal's structure and ground state.", "In our tests on oxides of divalent Mn or Ni, the gap in r²SCAN with a U was mostly too narrow, by up to 1.8 eV.", "r²SCAN+U can choose the wrong magnetic order, or give one to a crystal that really has none."], "caution": "Some of these results are doubtful; see the notes after them.", "values": {"electron_mass_mₑ": 0.5, "electron_masses_by_direction_mₑ": {"at 7° from a": 0.48, "at 15° from the normal to the ab plane": 0.5, "at 21° from b": 0.52}, "electron_density_of_states_mass_mₑ": 0.49, "effective_density_of_conduction_states_at_300_K_per_cm3": 8.6e+18, "distance_to_the_next_conduction_band_of_its_spin_eV": 0.7, "hole_mass_mₑ": "over 50", "hole_masses_by_direction_mₑ": {"at 5° from b": 30, "at 12° from [111]": "over 50", "at 21° from a": "over 50"}, "hole_density_of_states_mass_mₑ": 17, "effective_density_of_valence_states_at_300_K_per_cm3": 1.7e+21, "distance_to_the_next_valence_band_of_its_spin_eV": 0.05}, "structure": {"cell": {"a": 5.548, "b": 6.716, "c": 9.415, "alpha": 110.05, "beta": 101.53, "gamma": 98.05}, "sites": [["Sr", "2i", 0.2525, 0.2989, 0.051], ["Mg", "2i", 0.002, 0.0948, 0.3505], ["Mn", "2i", 0.3657, 0.6633, 0.4426], ["P", "2i", 0.1635, 0.4764, 0.6989], ["P", "2i", 0.3855, 0.9201, 0.2285], ["O", "2i", 0.0242, 0.2358, 0.5861], ["O", "2i", 0.0351, 0.384, 0.3177], ["O", "2i", 0.1737, 0.9558, 0.1133], ["O", "2i", 0.2548, 0.5025, 0.8683], ["O", "2i", 0.3271, 0.6874, 0.2214], ["O", "2i", 0.3498, 0.0236, 0.7938], ["O", "2i", 0.3674, 0.0736, 0.3918], ["O", "2i", 0.3877, 0.5496, 0.6393]], "relaxed_in": "r²SCAN+U (U = 1.7 eV on Mn)", "starting_structure": "a calculated one from the Materials Project"}, "ground_state": {"method": "r²SCAN+U", "program": "dft", "energy_above_hull_meV_per_atom": 15, "magnetic_order": "antiferromagnetic"}, "notes_on_the_results": {"notes": ["Holes: 30.0 mₑ at 5° from b, 63 at 12° from [111] and 2700 at 21° from a, with a harmonic mean of 60. Their density-of-states mass, with all bands and valleys, is 16.8 mₑ. At the edge's own wavevector, the next band of its spin lies 0.08 eV lower. Among the states within 0.1 eV of the edge, that vertical distance falls to about 0.05 eV.", "The magnetic cell is twice as large as the crystal's primitive cell. That folds the bands, so the next band can be the same one, brought from another wavevector."], "on_the_method": {"known_error": "We have no test on magnets or on bands as narrow as its holes', whose masses depend strongly on the functional and the U, and whose real carriers often hop as small polarons."}}, "run_times": {"this_property": ["r²SCAN+U single point with band energies, 8 runs (52 atoms, 72 k-points, spin-polarised): from 46 s (bands at 1 k-point) to 3.9 min (bands at 177 k-points) on 16 vCPUs (AMD EPYC), summing to 22 min.", "BoltzTraP2, band interpolation and Boltzmann transport (52 atoms, 10 bands, 318 irreducible k-points): 5 s on 4 vCPUs (AMD EPYC).", "Together these used 6.0 vCPU-hours."]}}